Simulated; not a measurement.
{"formula": "NiTiO3", "space_group": "R-3", "property": "the paramagnet's gap, local moment and mass enhancement, from its frontier d bands alone", "method": {"name": "DMFT on the frontier bands, starting from the crystal as relaxed in r²SCAN+U (U = 2.4 eV on Ni and 1.4 eV on Ti)", "program": "w2dynamics 1.1.5; Quantum ESPRESSO 7.5; our DFT code; TRIQS 4.0.2", "settings": {"bands": "r2scan", "kelvin": 600}, "run_in": "r²SCAN+DMFT on the frontier bands at 600 K", "by_quantity": ["band gap: r²SCAN+DMFT on the frontier bands at 600 K, paramagnetic"], "in_general": "Dynamical mean-field theory, by quantum Monte Carlo without magnetic order, on only the r²SCAN d bands at the Fermi level, which must stand apart. U and J come from the constrained RPA, raised by 15% (PBEsol's by 30%) where only some d orbitals count. Only density–density terms are kept. Correlations between atoms, spin–orbit coupling and other bands, which may narrow a gap, are left out. Quantum ESPRESSO gives the bands, our DFT code U and J, w2dynamics the impurity's solution, and TRIQS the lattice sums. Our own scripts choose the bands, run the loop, fit the self-energy, and derive gaps, masses and γ.", "caveats": ["Whether and by how much the calculated U and J are raised was chosen here to suit measured gaps and heat capacities, perhaps including this crystal's."]}, "caution": "Some of these results are doubtful; see the notes after them.", "values": {"paramagnet's_state_by_DMFT_on_the_frontier_bands_(insulator_semimetal_bad_metal_damped_metal_or_Fermi_liquid)": "insulator", "paramagnet's_gap_by_DMFT_on_the_frontier_bands_in_eV": 3.2, "gap_clear_of_the_other_bands_in_DMFT_on_the_frontier_bands": false, "mass_enhancement_by_DMFT_on_the_frontier_bands": null, "electronic_heat_capacity_coefficient_γ_by_DMFT_on_the_frontier_bands_per_formula_unit_in_mJ/(mol_K²)": null, "paramagnet's_lasting_local_moment_along_one_axis_by_DMFT_on_the_frontier_bands_in_μB": 2.0, "instantaneous_local_moment_along_one_axis_by_DMFT_on_the_frontier_bands_in_μB": 2.0}, "structure": {"cell": {"a": 5.042, "c": 13.797}, "sites": [["Ni", "6c", 0, 0, 0.1496], ["Ti", "6c", 0, 0, 0.356], ["O", "18f", 0.0157, 0.7015, 0.2533]], "relaxed_in": "r²SCAN+U (U = 2.4 eV on Ni and 1.4 eV on Ti)", "starting_structure": "a measured one from the Crystallography Open Database"}, "notes_on_the_results": {"notes": ["DMFT of the paramagnet at 600 K, by w2dynamics and TRIQS on Ni's eg bands alone, which in Quantum ESPRESSO's r²SCAN (with PBEsol's pseudopotentials) without spin are 0.76 eV wide and hold 2 electrons in two orbitals on each Ni. The constrained RPA, by our DFT code, gives 2.7 and 0.47 eV, which are raised by 15% to U = 3.1 and J = 0.54 eV, since it screens too much. That raise was chosen to suit known oxides, and near a Mott transition it decides whether there is a gap.", "The paramagnet is an insulator, with a gap of 3.2 eV, where the bands have none. That counts these bands alone. In r²SCAN the nearest others lie 1.1 eV below the Fermi level and 2.0 eV above it, so some may fall within the gap and narrow it.", "The number of electrons on each Ni fluctuates by ±0.08.", "Its moment is 2.00 μB at any instant, as a root mean square along one axis, and 1.99 μB of that lasts rather than being screened. The states peak at roughly −1.8 and +1.8 eV from the middle of the gap."], "on_the_method": {"caveats": ["The paramagnet is an insulator, with a gap of 3.2 eV, where the bands have none. That counts these bands alone."]}}, "run_times": {"this_calculation": ["Quantum ESPRESSO, r²SCAN ground state and orbital-projected bands (10 atoms): 3.9 min on 16 vCPUs (AMD EPYC)."]}}